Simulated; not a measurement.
{"formula": "Hf2Fe2Al", "space_group": "Immm", "property": "plasma frequency and Fermi velocity", "method": {"name": "r²SCAN", "program": "The DFT code and BoltzTraP2 26.3.1", "known_error": "In our tests on 28 metals, its plasma frequencies missed the measured ones by 13% in the median and were mostly too high, most of all in the magnets Fe and FeSn, at 1.7 and 2.6 times the measured."}, "notes": ["BoltzTraP2 interpolated the bands from 11012 irreducible k-points. The sums over the Fermi surface are at 300 K, without spin–orbit coupling, averaged over magnetic domains. The plasma frequency is Drude's, unscreened. All electrons are taken to have one mean free path λ, which isn't calculated. Correlations that make electrons heavier are left out.", "These are the figures of the magnetic order that is given, and can change much with that order.", "The remaining notes are on the crystal's structure and ground state.", "r²SCAN puts the magnetic metals Cr, Fe and Co too low in energy beside many of their compounds, so one that has been made can seem unstable, most of all where that element is among its competing phases.", "r²SCAN can give a metal moments that are too large, or that the real one lacks, and can choose the wrong order."], "caution": "The crystal's structure or ground state is in some doubt; see the notes after the results.", "values": {"plasma_frequency_eV": 2.09, "rms_fermi_velocity_1e5_m_per_s": 2.34, "resistivity_times_mean_free_path_1e-16_ohm_m2": 28.8, "lowest_plasma_frequency_eV": 1.76, "highest_plasma_frequency_eV": 2.32, "resistivity_times_mean_free_path_along_best_axis_1e-16_ohm_m2": 24.5, "resistivity_times_mean_free_path_along_worst_axis_1e-16_ohm_m2": 38.9}, "structure": {"cell": {"a": 4.011, "b": 5.2, "c": 7.784}, "sites": [["Hf", "4i", 0, 0, 0.2979], ["Fe", "4g", 0, 0.2843, 0], ["Al", "2b", 0, 0.5, 0.5]], "relaxed_in": "r²SCAN", "starting_structure": "a calculated one from the Alexandria database"}, "ground_state": {"method": "r²SCAN", "program": "dft", "energy_above_hull_meV_per_atom": 148, "magnetic_order": "antiferromagnetic"}, "notes_on_the_results": {"notes": ["The plasma frequency is 2.32 eV along a, 2.17 along c and 1.76 along b, with a root mean square of 2.09. On their own k-mesh, these sums have 0.50 states per eV and atom at the Fermi level.", "The resistivity times λ is 24.5 × 10⁻¹⁶ Ω m² along a, 26.6 along c and 38.9 along b, with a harmonic mean of 28.8.", "The remaining notes are on the crystal's structure and ground state.", "In its magnetic order, a distortion strains the crystal by up to 0.2% and shifts atoms by up to 0.03 Å, which is averaged out in the structure that is given."]}, "run_times": {"this_property": ["r²SCAN single point with band energies, 51 runs (20 atoms, 360 k-points, spin-polarised): from 43 s (bands at 70 k-points) to 12 min (bands at 367 k-points) on 16 vCPUs, summing to 3.1 h.", "BoltzTraP2, band interpolation and Boltzmann transport, 4 runs (20 atoms, 24 bands): from 4 s (70 irreducible k-points) to 11 s (1,419 irreducible k-points) on 4 vCPUs (Intel Xeon), summing to 24 s.", "BoltzTraP2, band interpolation and Boltzmann transport, 2 runs (20 atoms, 24 bands): 34 s (3,673 irreducible k-points) and 6.0 min (11,012 irreducible k-points) on 32 vCPUs (AMD EPYC).", "Together these used 53 vCPU-hours."]}}